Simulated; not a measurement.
{"formula": "Sc2NiGeSi", "space_group": "C2/m", "property": "relaxed structure and formation energy", "method": {"name": "r²SCAN", "program": "dft", "known_error": "On alloys and other crystals with few anions or none in our tests, it missed measured formation enthalpies by 0.05 eV per atom and volumes by 1.5% on average. Its competing phases and elements may have used any of our builds. Put on one zero, their energies agreed within 0.13 meV per atom in nine of ten, but about one magnetic run in fifty ended in another state."}, "notes": ["A learned potential took the relaxation's first steps, and DFT finished it. No distortion of lower symmetry was looked for, except any that an order of spins or orbitals brings, so the crystal may be unstable against one.", "The hull is built from a list of measured and predicted phases of these elements, in the same method. Most of those were relaxed by a learned potential and then loosely by DFT, which in a few left the potential's cell as it was.", "In our tests the cohesive energies of 22 transition metals missed by 0.4 eV per atom on average, and a compound carries its elements' errors in proportion.", "The states at the Fermi level are averaged over about 0.1 eV.", "A label such as Sc1 counts that element's sites, in the structure's order.", "Our list of phases has no other structure of this formula, so none was compared.", "r²SCAN can give a metal moments that are too large, or that the real one lacks, and can choose the wrong order."], "values": {"formation_energy_eV_per_atom": -0.901, "energy_above_hull_meV_per_atom": 2, "cohesive_energy_eV_per_atom": 5.15, "band_gap_eV": 0.0, "states_at_fermi_level_per_eV_per_atom": 0.44, "unenhanced_sommerfeld_coefficient_mJ_per_K2_per_mol_of_atoms": 1.04, "density_g_per_cm3": 5.03, "volume_Å3_per_atom": 16.46, "magnetic_order": "ferromagnetic", "kind_of_order_is_decided_in_this_method": true, "net_moment_μB_per_formula_unit": 0.6, "dimensions_of_bonding": 3, "is_polar": false, "nearest_neighbours_Å": {"Ni–Si": 2.28, "Ni–Ge": 2.45, "Sc–Ge": 2.73, "Sc–Si": 2.76}, "neighbours": {"Sc1": "2 Ge at 2.73 Å, 5 Si (2 at 2.83, 2 at 2.88 and 1 at 3.14 Å), 4 Ni (1 at 2.83, 2 at 2.87 and 1 at 2.89 Å) and 5 Sc at 3.27 to 3.66 Å", "Sc2": "1 Si at 2.76 Å, 5 Ge (1 at 2.83, 2 at 2.84 and 2 at 2.89 Å), 2 Ni at 3.08 Å and 7 Sc at 3.20 to 3.66 Å", "Ni": "3 Si (2 at 2.28 and 1 at 2.40 Å), 1 Ge at 2.45 Å, 6 Sc at 2.83 to 3.08 Å and 2 Ni at 3.06 Å", "Ge": "1 Ni at 2.45 Å, 1 Ge at 2.58 Å and 7 Sc at 2.73 to 2.89 Å", "Si": "3 Ni (2 at 2.28 and 1 at 2.40 Å), 1 Si at 2.48 Å and 5 Sc (1 at 2.76, 2 at 2.83 and 2 at 2.88 Å)"}, "shortest_distances_of_other_pairs_Å": {"Ge–Si": 3.68}, "lowest_mixture_of_other_formulas": [{"formula": "ScNiSi", "space_group": "Pnma", "share_of_atoms": 0.6, "formation_energy_eV_per_atom": -0.909, "structure_is_from": "the Materials Project"}, {"formula": "ScGe", "space_group": "Cmcm", "share_of_atoms": 0.4, "formation_energy_eV_per_atom": -0.895, "structure_is_from": "the Materials Project"}], "energy_above_that_mixture_meV_per_atom": 2}, "structure": {"cell": {"a": 9.828, "b": 3.986, "c": 9.54, "beta": 118.27}, "sites": [["Sc", "4i", -0.0024, 0, 0.1701], ["Sc", "4i", 0.1841, 0, 0.6058], ["Ni", "4i", 0.2717, 0, 0.1304], ["Ge", "4i", 0.4805, 0, 0.6247], ["Si", "4i", 0.357, 0, 0.9332]], "relaxed_in": "r²SCAN", "before_relaxation": {"source": "a calculated one from the Open Quantum Materials Database", "space_group": "C2/m", "cell": {"a": 9.863, "b": 4, "c": 9.582, "beta": 118.47}, "sites": [["Sc", "4i", 0.0007, 0, 0.1704], ["Sc", "4i", 0.1838, 0, 0.6076], ["Ni", "4i", 0.2717, 0, 0.1289], ["Ge", "4i", 0.4784, 0, 0.6253], ["Si", "4i", 0.3603, 0, 0.9328]]}}, "notes_on_the_results": {"notes": ["The formation energy is relative to hcp Sc (ferromagnetic in r²SCAN, unlike the real metal; the moments lower that metal by about 40 meV per Sc atom), ferromagnetic fcc Ni, diamond Ge and diamond Si.", "The relaxed crystal is itself among the listed phases, one from OQMD."]}, "run_times": {"relaxation_and_ground_state": ["The learned potential PET-OMat, first guess at the structure, which DFT may not use (10 atoms): 13 s on 4 vCPUs (AMD EPYC).", "r²SCAN single point, 2 runs (10 atoms): 17 s (64 k-points, spin-polarised) and 17 s (288 k-points, light settings) on 4 vCPUs.", "r²SCAN single point, 18 runs (spin-polarised): from 12 s (10 atoms, 300 k-points, light settings) to 75 s (20 atoms, 144 k-points, light settings) on 16 vCPUs (AMD EPYC), summing to 10 min.", "r²SCAN relaxation (10 atoms, 288 k-points, spin-polarised, 6 steps): 26 s on 16 vCPUs (AMD EPYC).", "r²SCAN single point with band energies (10 atoms, 784 k-points, bands at 432 k-points, spin-polarised): 41 s on 16 vCPUs (AMD EPYC).", "Together these used 3.1 vCPU-hours."]}}